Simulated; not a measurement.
{"material": "amorphous Ba₀.₇Si₀.₃O₁.₃ on GaN", "family": "amorphous insulators on GaN and silicon carbide", "design": {"channel": "GaN", "host": "Ba", "guest": "Si", "share": 0.3, "nitrogen": 0}, "what": "one periodic stack of amorphous Ba₀.₇Si₀.₃O₁.₃ and GaN(0001), with two interfaces", "formula": "Ba31Ga120H18N120O66Si13", "method": "Quenched from the melt with the learned potential PET-MAD, and partly relaxed in r²SCAN with the channel's inner planes held. The barriers use this stack's line-up, HSE06 edges for the channel, and dielectric-dependent PBE0 edges for the vibrating glass. The channel is two mirrored halves, whose backs are capped with hydrogen and face each other across a gap.", "check_against_measurements": {"summary": "Barriers for holes were compared with 18 photoemission values from three groups, mostly of simple oxides on GaN. A change of insulator within one group's values was 0.63 eV off, against 1.03 eV for predicting no change, but among the metal oxides alone it was hardly better than predicting no change. Barriers for electrons failed the same check (1.6 eV off, no better than no change), and oxynitrides, the interface's own dipole and the other properties are unchecked.", "properties": {"barrier for holes": {"bar": "missed, with an error in a change of 0.63 eV, where 0.5 was allowed and predicting no change gives 1.03", "least_change_taken_as_resolved": "0.65 eV"}}, "failed": {"barrier for electrons": "an error in a change of 1.63 eV, against a bar of 0.50 and 1.60 for predicting no change"}}, "known_limit": "Against 12 measured cases on GaN and SiC, ten of this method's conduction edges were within about 0.8 eV, as often high as low. MgO's was about 3 eV too low, and that of an oxide of Al and Ti 1.5 eV too high. So a change in the barrier for electrons between insulators was no better than predicting none.", "caveats": ["By our own rule, a cell is partly crystallised if its cations' strongest Bragg peak is over half a perfect crystal's. Glassy ones have 0.15 to 0.4 of it, and some lie between.", "The hybrid's gaps of these glasses can miss those of real films by about 2 eV either way. Silica's is 9.9 eV against a measured 8.9 (Afanas'ev and Stesmans, 2000), and MgO's barriers on GaN are 2.3 eV for holes and 0.1 for electrons, against a measured 1.2 and 2.8 (Supardan and colleagues, 2019)."], "quench_ps": 13.8, "partly_crystallised": false, "strongest_bragg_peak_of_the_cations": 0.271, "barriers_ev": {"electrons": 1.044, "holes": 1.284}, "r2scan_gap_at_one_k_point_ev": 2.27, "largest_force_left_ev_angstrom": 0.417, "structure_from_learned_potential": {"lattice_angstrom": [[9.567, 5.524, 0.0], [-9.567, 5.524, 0.0], [0.0, 0.0, 50.673]], "sites_fractional": [["Ga", 0.9987, 0.5053, 0.5563], ["Ga", 0.1652, 0.8353, 0.5542], ["Ga", 0.9827, 0.982, 0.549], ["Ga", 0.1545, 0.3241, 0.5567], ["Ga", 0.3362, 0.6645, 0.5571], ["Ga", 0.3349, 0.1676, 0.5532], ["Ga", 0.507, 0.5043, 0.553], ["Ga", 0.686, 0.8371, 0.552], ["Ga", 0.502, 0.0059, 0.5558], ["Ga", 0.665, 0.3349, 0.5536], ["Ga", 0.8323, 0.685, 0.5475], ["Ga", 0.8256, 0.1583, 0.5556], ["N", 0.1702, 0.668, 0.5428], ["N", 0.3344, 0.9996, 0.5414], ["N", 0.1593, 0.1577, 0.5429], ["N", 0.3285, 0.4929, 0.5432], ["N", 0.5083, 0.8367, 0.5447], ["N", 0.4989, 0.3339, 0.5404], ["N", 0.6607, 0.6673, 0.537], ["N", 0.834, 0.0067, 0.5379], ["N", 0.6662, 0.1691, 0.5413], ["N", 0.8311, 0.5085, 0.5426], ["N", 0.0071, 0.8334, 0.537], ["N", 0.993, 0.3335, 0.543], ["Ga", 0.1672, 0.6665, 0.5037], ["Ga", 0.3336, 0.9997, 0.5029], ["Ga", 0.1666, 0.1667, 0.503], ["Ga", 0.3321, 0.4991, 0.5038], ["Ga", 0.5006, 0.8337, 0.5039], ["Ga", 0.5003, 0.3337, 0.5023], ["Ga", 0.6648, 0.6664, 0.5], ["Ga", 0.8327, 0.0014, 0.5007], ["Ga", 0.6666, 0.1663, 0.503], ["Ga", 0.8334, 0.4999, 0.5028], ["Ga", 0.0023, 0.8338, 0.4999], ["Ga", 0.9989, 0.333, 0.5039], ["N", 0.0, 0.5, 0.4898], ["N", 0.1667, 0.8333, 0.4898], ["N", 0.0, 0.0, 0.4898], ["N", 0.1667, 0.3333, 0.4898], ["N", 0.3333, 0.6667, 0.4898], ["N", 0.3333, 0.1667, 0.4898], ["N", 0.5, 0.5, 0.4898], ["N", 0.6667, 0.8333, 0.4898], ["N", 0.5, 0.0, 0.4898], ["N", 0.6667, 0.3333, 0.4898], ["N", 0.8333, 0.6667, 0.4898], ["N", 0.8333, 0.1667, 0.4898], ["Ga", 0.0, 0.5, 0.4512], ["Ga", 0.1667, 0.8333, 0.4512], ["Ga", 0.0, 0.0, 0.4512], ["Ga", 0.1667, 0.3333, 0.4512], ["Ga", 0.3333, 0.6667, 0.4512], ["Ga", 0.3333, 0.1667, 0.4512], ["Ga", 0.5, 0.5, 0.4512], ["Ga", 0.6667, 0.8333, 0.4512], ["Ga", 0.5, 0.0, 0.4512], ["Ga", 0.6667, 0.3333, 0.4512], ["Ga", 0.8333, 0.6667, 0.4512], ["Ga", 0.8333, 0.1667, 0.4512], ["N", 0.1667, 0.6667, 0.4386], ["N", 0.3333, 1.0, 0.4386], ["N", 0.1667, 0.1667, 0.4386], ["N", 0.3333, 0.5, 0.4386], ["N", 0.5, 0.8333, 0.4386], ["N", 0.5, 0.3333, 0.4386], ["N", 0.6667, 0.6667, 0.4386], ["N", 0.8333, 1.0, 0.4386], ["N", 0.6667, 0.1667, 0.4386], ["N", 0.8333, 0.5, 0.4386], ["N", 0.0, 0.8333, 0.4386], ["N", 1.0, 0.3333, 0.4386], ["Ga", 0.1667, 0.6667, 0.3999], ["Ga", 0.3333, 1.0, 0.3999], ["Ga", 0.1667, 0.1667, 0.3999], ["Ga", 0.3333, 0.5, 0.3999], ["Ga", 0.5, 0.8333, 0.3999], ["Ga", 0.5, 0.3333, 0.3999], ["Ga", 0.6667, 0.6667, 0.3999], ["Ga", 0.8333, 1.0, 0.3999], ["Ga", 0.6667, 0.1667, 0.3999], ["Ga", 0.8333, 0.5, 0.3999], ["Ga", 0.0, 0.8333, 0.3999], ["Ga", 1.0, 0.3333, 0.3999], ["N", 0.0, 0.5, 0.3873], ["N", 0.1667, 0.8333, 0.3873], ["N", 0.0, 0.0, 0.3873], ["N", 0.1667, 0.3333, 0.3873], ["N", 0.3333, 0.6667, 0.3873], ["N", 0.3333, 0.1667, 0.3873], ["N", 0.5, 0.5, 0.3873], ["N", 0.6667, 0.8333, 0.3873], ["N", 0.5, 0.0, 0.3873], ["N", 0.6667, 0.3333, 0.3873], ["N", 0.8333, 0.6667, 0.3873], ["N", 0.8333, 0.1667, 0.3873], ["Ga", 0.0, 0.5, 0.3487], ["Ga", 0.1667, 0.8333, 0.3487], ["Ga", 0.0, 0.0, 0.3487], ["Ga", 0.1667, 0.3333, 0.3487], ["Ga", 0.3333, 0.6667, 0.3487], ["Ga", 0.3333, 0.1667, 0.3487], ["Ga", 0.5, 0.5, 0.3487], ["Ga", 0.6667, 0.8333, 0.3487], ["Ga", 0.5, 0.0, 0.3487], ["Ga", 0.6667, 0.3333, 0.3487], ["Ga", 0.8333, 0.6667, 0.3487], ["Ga", 0.8333, 0.1667, 0.3487], ["N", 0.1667, 0.6667, 0.3361], ["N", 0.3333, 1.0, 0.3361], ["N", 0.1667, 0.1667, 0.3361], ["N", 0.3333, 0.5, 0.3361], ["N", 0.5, 0.8333, 0.3361], ["N", 0.5, 0.3333, 0.3361], ["N", 0.6667, 0.6667, 0.3361], ["N", 0.8333, 1.0, 0.3361], ["N", 0.6667, 0.1667, 0.3361], ["N", 0.8333, 0.5, 0.3361], ["N", 0.0, 0.8333, 0.3361], ["N", 1.0, 0.3333, 0.3361], ["H", 0.3333, 1.0, 0.3159], ["H", 0.1667, 0.1667, 0.3159], ["H", 0.3333, 0.5, 0.3159], ["H", 0.5, 0.8333, 0.3159], ["H", 0.6667, 0.6667, 0.3159], ["H", 0.6667, 0.1667, 0.3159], ["H", 0.8333, 0.5, 0.3159], ["H", 0.0, 0.8333, 0.3159], ["H", 1.0, 0.3333, 0.3159], ["Ga", 0.0013, 0.4987, 0.9955], ["Ga", 0.1667, 0.8308, 0.0003], ["Ga", 0.0019, 0.9991, 0.0022], ["Ga", 0.1686, 0.3313, 0.9962], ["Ga", 0.3386, 0.6738, 0.997], ["Ga", 0.3329, 0.1648, 0.0018], ["Ga", 0.4976, 0.5009, 0.9971], ["Ga", 0.6684, 0.8354, 0.0032], ["Ga", 0.5018, 0.9998, 0.0014], ["Ga", 0.6686, 0.3359, 0.0073], ["Ga", 0.831, 0.6675, 0.998], ["Ga", 0.8398, 0.171, 0.0011], ["N", 0.1657, 0.6643, 0.0111], ["N", 0.335, 0.998, 0.0132], ["N", 0.1687, 0.169, 0.0132], ["N", 0.3319, 0.5013, 0.0108], ["N", 0.5012, 0.8351, 0.0139], ["N", 0.4996, 0.334, 0.0125], ["N", 0.664, 0.6649, 0.0125], ["N", 0.838, 0.0037, 0.0139], ["N", 0.6701, 0.1688, 0.0137], ["N", 0.8371, 0.5024, 0.012], ["N", 0.9992, 0.8297, 0.0131], ["N", 0.0047, 0.3368, 0.0114], ["Ga", 0.1669, 0.6657, 0.05], ["Ga", 0.3331, 0.999, 0.0515], ["Ga", 0.1666, 0.1683, 0.0513], ["Ga", 0.3326, 0.5003, 0.0495], ["Ga", 0.4988, 0.8321, 0.0517], ["Ga", 0.4982, 0.3342, 0.0518], ["Ga", 0.6661, 0.6653, 0.0508], ["Ga", 0.8343, 0.0007, 0.052], ["Ga", 0.6673, 0.1653, 0.0523], ["Ga", 0.8374, 0.5032, 0.0512], ["Ga", 0.9999, 0.8324, 0.0512], ["Ga", 0.0022, 0.3352, 0.0501], ["N", 0.0, 0.5, 0.0639], ["N", 0.1667, 0.8333, 0.0639], ["N", 0.0, 0.0, 0.0639], ["N", 0.1667, 0.3333, 0.0639], ["N", 0.3333, 0.6667, 0.0639], ["N", 0.3333, 0.1667, 0.0639], ["N", 0.5, 0.5, 0.0639], ["N", 0.6667, 0.8333, 0.0639], ["N", 0.5, 0.0, 0.0639], ["N", 0.6667, 0.3333, 0.0639], ["N", 0.8333, 0.6667, 0.0639], ["N", 0.8333, 0.1667, 0.0639], ["Ga", 0.0, 0.5, 0.1025], ["Ga", 0.1667, 0.8333, 0.1025], ["Ga", 0.0, 0.0, 0.1025], ["Ga", 0.1667, 0.3333, 0.1025], ["Ga", 0.3333, 0.6667, 0.1025], ["Ga", 0.3333, 0.1667, 0.1025], ["Ga", 0.5, 0.5, 0.1025], ["Ga", 0.6667, 0.8333, 0.1025], ["Ga", 0.5, 0.0, 0.1025], ["Ga", 0.6667, 0.3333, 0.1025], ["Ga", 0.8333, 0.6667, 0.1025], ["Ga", 0.8333, 0.1667, 0.1025], ["N", 0.1667, 0.6667, 0.1151], ["N", 0.3333, 1.0, 0.1151], ["N", 0.1667, 0.1667, 0.1151], ["N", 0.3333, 0.5, 0.1151], ["N", 0.5, 0.8333, 0.1151], ["N", 0.5, 0.3333, 0.1151], ["N", 0.6667, 0.6667, 0.1151], ["N", 0.8333, 1.0, 0.1151], ["N", 0.6667, 0.1667, 0.1151], ["N", 0.8333, 0.5, 0.1151], ["N", 0.0, 0.8333, 0.1151], ["N", 1.0, 0.3333, 0.1151], ["Ga", 0.1667, 0.6667, 0.1538], ["Ga", 0.3333, 1.0, 0.1538], ["Ga", 0.1667, 0.1667, 0.1538], ["Ga", 0.3333, 0.5, 0.1538], ["Ga", 0.5, 0.8333, 0.1538], ["Ga", 0.5, 0.3333, 0.1538], ["Ga", 0.6667, 0.6667, 0.1538], ["Ga", 0.8333, 1.0, 0.1538], ["Ga", 0.6667, 0.1667, 0.1538], ["Ga", 0.8333, 0.5, 0.1538], ["Ga", 0.0, 0.8333, 0.1538], ["Ga", 1.0, 0.3333, 0.1538], ["N", 0.0, 0.5, 0.1664], ["N", 0.1667, 0.8333, 0.1664], ["N", 0.0, 0.0, 0.1664], ["N", 0.1667, 0.3333, 0.1664], ["N", 0.3333, 0.6667, 0.1664], ["N", 0.3333, 0.1667, 0.1664], ["N", 0.5, 0.5, 0.1664], ["N", 0.6667, 0.8333, 0.1664], ["N", 0.5, 0.0, 0.1664], ["N", 0.6667, 0.3333, 0.1664], ["N", 0.8333, 0.6667, 0.1664], ["N", 0.8333, 0.1667, 0.1664], ["Ga", 0.0, 0.5, 0.205], ["Ga", 0.1667, 0.8333, 0.205], ["Ga", 0.0, 0.0, 0.205], ["Ga", 0.1667, 0.3333, 0.205], ["Ga", 0.3333, 0.6667, 0.205], ["Ga", 0.3333, 0.1667, 0.205], ["Ga", 0.5, 0.5, 0.205], ["Ga", 0.6667, 0.8333, 0.205], ["Ga", 0.5, 0.0, 0.205], ["Ga", 0.6667, 0.3333, 0.205], ["Ga", 0.8333, 0.6667, 0.205], ["Ga", 0.8333, 0.1667, 0.205], ["N", 0.1667, 0.6667, 0.2176], ["N", 0.3333, 1.0, 0.2176], ["N", 0.1667, 0.1667, 0.2176], ["N", 0.3333, 0.5, 0.2176], ["N", 0.5, 0.8333, 0.2176], ["N", 0.5, 0.3333, 0.2176], ["N", 0.6667, 0.6667, 0.2176], ["N", 0.8333, 1.0, 0.2176], ["N", 0.6667, 0.1667, 0.2176], ["N", 0.8333, 0.5, 0.2176], ["N", 0.0, 0.8333, 0.2176], ["N", 1.0, 0.3333, 0.2176], ["H", 0.3333, 1.0, 0.2378], ["H", 0.1667, 0.1667, 0.2378], ["H", 0.3333, 0.5, 0.2378], ["H", 0.5, 0.8333, 0.2378], ["H", 0.6667, 0.6667, 0.2378], ["H", 0.6667, 0.1667, 0.2378], ["H", 0.8333, 0.5, 0.2378], ["H", 0.0, 0.8333, 0.2378], ["H", 1.0, 0.3333, 0.2378], ["O", 0.8387, 0.8334, 0.5753], ["Ba", 0.3079, 0.3868, 0.7542], ["O", 0.5011, 0.207, 0.6341], ["Ba", 0.6361, 0.4872, 0.6699], ["O", 0.2165, 0.5813, 0.7346], ["Ba", 0.3678, 0.4487, 0.6138], ["O", 0.3414, 0.8238, 0.7628], ["O", 0.0767, 0.4057, 0.6685], ["O", 0.4047, 0.3697, 0.8752], ["O", 0.3796, 0.537, 0.8423], ["O", 0.5625, 0.2537, 0.6979], ["O", 0.4519, 0.6545, 0.7604], ["Ba", 0.1041, 0.9112, 0.7362], ["O", 0.2645, 0.9235, 0.8017], ["O", 0.4032, 0.8307, 0.6495], ["O", 0.6809, 0.9985, 0.9236], ["Ba", 0.5814, 0.1302, 0.7549], ["Ba", 0.5766, 0.8526, 0.6166], ["O", 0.9958, 0.138, 0.8726], ["O", 0.9042, 0.7144, 0.6532], ["O", 0.5464, 0.0241, 0.9657], ["Si", 0.0097, 0.8411, 0.6733], ["O", 0.9266, 0.9671, 0.7621], ["O", 0.7683, 0.515, 0.892], ["O", 0.783, 0.1891, 0.8692], ["Si", 0.4668, 0.5337, 0.8683], ["O", 0.8354, 0.7843, 0.8923], ["O", 0.4593, 0.6286, 0.8919], ["Ba", 0.184, 0.6201, 0.8573], ["O", 0.636, 0.6017, 0.8592], ["O", 0.7406, 0.8957, 0.8235], ["O", 0.0594, 0.2086, 0.7351], ["O", 0.6477, 0.3166, 0.5904], ["Si", 0.4551, 0.2716, 0.7165], ["Ba", 0.8682, 0.7742, 0.8039], ["Si", 0.5015, 0.1853, 0.6028], ["O", 0.3129, 0.1324, 0.9658], ["O", 0.3576, 0.7135, 0.9621], ["Si", 0.3984, 0.012, 0.823], ["O", 0.5443, 0.3666, 0.7433], ["Ba", 0.7162, 0.7926, 0.7301], ["Si", 0.1675, 0.0013, 0.955], ["O", 0.9071, 0.6914, 0.8504], ["O", 0.6846, 0.8767, 0.9675], ["O", 0.3416, 0.0969, 0.8407], ["O", 0.1219, 0.9836, 0.6565], ["Ba", 0.9258, 0.3011, 0.6174], ["O", 0.5261, 0.1885, 0.9083], ["Ba", 0.9801, 0.6712, 0.9302], ["Si", 0.954, 0.263, 0.8709], ["Ba", 0.1039, 0.2002, 0.6876], ["O", 0.9377, 0.8966, 0.6951], ["O", 0.4872, 0.482, 0.9618], ["Si", 0.2157, 0.778, 0.7859], ["Si", 0.7913, 0.6463, 0.8738], ["O", 0.79, 0.0905, 0.5894], ["O", 0.1674, 0.0198, 0.9232], ["Ba", 0.3971, 0.3021, 0.9264], ["O", 0.075, 0.226, 0.7866], ["O", 0.0215, 0.3476, 0.8431], ["O", 0.1712, 0.86, 0.9632], ["O", 0.1258, 0.2877, 0.5924], ["Ba", 0.6958, 0.9067, 0.8738], ["O", 0.522, 0.6071, 0.6505], ["O", 0.1828, 0.7647, 0.8945], ["O", 0.4259, 0.9005, 0.8391], ["O", 0.5736, 0.5497, 0.5866], ["Ba", 0.3818, 0.0188, 0.6718], ["O", 0.1053, 0.7876, 0.6896], ["Ba", 0.2078, 0.2608, 0.8369], ["Si", 0.3685, 0.7154, 0.7434], ["O", 0.3414, 0.1221, 0.7288], ["Ba", 0.8026, 0.6043, 0.6066], ["Ba", 0.6422, 0.6892, 0.9352], ["O", 0.0668, 0.7272, 0.772], ["Ba", 0.7734, 0.3019, 0.9234], ["O", 0.1227, 0.8492, 0.5885], ["Ba", 0.0116, 0.4502, 0.7756], ["Ba", 0.1187, 0.927, 0.8745], ["Ba", 0.9862, 0.127, 0.9286], ["Ba", 0.0956, 0.036, 0.6088], ["O", 0.0128, 0.3634, 0.8969], ["O", 0.5401, 0.1158, 0.8059], ["O", 0.209, 0.6529, 0.8033], ["Ba", 0.2201, 0.5207, 0.9338], ["O", 0.3809, 0.353, 0.7032], ["Si", 0.6766, 0.0073, 0.9554], ["O", 0.8182, 0.1525, 0.9642], ["O", 0.4693, 0.8077, 0.7195], ["O", 0.8145, 0.6614, 0.963], ["Si", 0.9697, 0.1324, 0.762], ["Ba", 0.7935, 0.131, 0.8163], ["Ba", 0.5872, 0.28, 0.8635], ["O", 0.4886, 0.0366, 0.5923], ["O", 0.3627, 0.1891, 0.5901], ["Ba", 0.9888, 0.5248, 0.7023], ["O", 0.7239, 0.6115, 0.7656], ["O", 0.8032, 0.4195, 0.7495], ["Ba", 0.3903, 0.9292, 0.9236], ["O", 0.1566, 0.3085, 0.9604], ["O", 0.9902, 0.4899, 0.9596], ["O", 0.0261, 0.9935, 0.9661], ["O", 0.978, 0.5127, 0.5922], ["Ba", 0.4892, 0.7388, 0.8096], ["Si", 0.7148, 0.4988, 0.7441], ["Ba", 0.3539, 0.6297, 0.6791], ["O", 0.8291, 0.1484, 0.7639], ["O", 0.3484, 0.667, 0.5932], ["O", 0.7541, 0.5746, 0.7153], ["Ba", 0.1834, 0.7182, 0.6205]]}, "structure_after_r2scan": {"lattice_angstrom": [[9.567, 5.524, 0.0], [-9.567, 5.524, 0.0], [0.0, 0.0, 50.673]], "sites_fractional": [["Ga", 0.998, 0.5046, 0.5568], ["Ga", 0.1654, 0.8354, 0.5544], ["Ga", 0.9829, 0.9814, 0.5496], ["Ga", 0.1566, 0.3242, 0.5567], ["Ga", 0.3356, 0.6632, 0.5573], ["Ga", 0.3352, 0.1664, 0.5535], ["Ga", 0.5065, 0.5034, 0.5529], ["Ga", 0.6858, 0.8351, 0.552], ["Ga", 0.5017, 0.0048, 0.5555], ["Ga", 0.6642, 0.3333, 0.5543], ["Ga", 0.8326, 0.683, 0.5484], ["Ga", 0.8264, 0.1576, 0.5559], ["N", 0.1698, 0.6675, 0.5429], ["N", 0.3346, 0.9993, 0.5413], ["N", 0.16, 0.1569, 0.543], ["N", 0.3291, 0.493, 0.543], ["N", 0.5082, 0.8356, 0.5447], ["N", 0.4989, 0.3326, 0.5405], ["N", 0.6622, 0.6663, 0.5371], ["N", 0.8338, 0.005, 0.5381], ["N", 0.6667, 0.1685, 0.5415], ["N", 0.8301, 0.5066, 0.5428], ["N", 0.0061, 0.8324, 0.5373], ["N", 0.9939, 0.333, 0.5434], ["Ga", 0.1671, 0.6666, 0.5039], ["Ga", 0.3336, 0.9997, 0.5029], ["Ga", 0.1665, 0.1665, 0.5032], ["Ga", 0.3322, 0.4991, 0.5038], ["Ga", 0.5008, 0.8338, 0.504], ["Ga", 0.5004, 0.3335, 0.5025], ["Ga", 0.6651, 0.6663, 0.5002], ["Ga", 0.8329, 0.0014, 0.5008], ["Ga", 0.6668, 0.1665, 0.5031], ["Ga", 0.8332, 0.4998, 0.5031], ["Ga", 0.002, 0.8336, 0.5002], ["Ga", 0.9988, 0.333, 0.5041], ["N", 0.0, 0.5, 0.4898], ["N", 0.1667, 0.8333, 0.4898], ["N", 0.0, 0.0, 0.4898], ["N", 0.1667, 0.3333, 0.4898], ["N", 0.3333, 0.6667, 0.4898], ["N", 0.3333, 0.1667, 0.4898], ["N", 0.5, 0.5, 0.4898], ["N", 0.6667, 0.8333, 0.4898], ["N", 0.5, 0.0, 0.4898], ["N", 0.6667, 0.3333, 0.4898], ["N", 0.8333, 0.6667, 0.4898], ["N", 0.8333, 0.1667, 0.4898], ["Ga", 0.0, 0.5, 0.4512], ["Ga", 0.1667, 0.8333, 0.4512], ["Ga", 0.0, 0.0, 0.4512], ["Ga", 0.1667, 0.3333, 0.4512], ["Ga", 0.3333, 0.6667, 0.4512], ["Ga", 0.3333, 0.1667, 0.4512], ["Ga", 0.5, 0.5, 0.4512], ["Ga", 0.6667, 0.8333, 0.4512], ["Ga", 0.5, 0.0, 0.4512], ["Ga", 0.6667, 0.3333, 0.4512], ["Ga", 0.8333, 0.6667, 0.4512], ["Ga", 0.8333, 0.1667, 0.4512], ["N", 0.1667, 0.6667, 0.4386], ["N", 0.3333, 1.0, 0.4386], ["N", 0.1667, 0.1667, 0.4386], ["N", 0.3333, 0.5, 0.4386], ["N", 0.5, 0.8333, 0.4386], ["N", 0.5, 0.3333, 0.4386], ["N", 0.6667, 0.6667, 0.4386], ["N", 0.8333, 1.0, 0.4386], ["N", 0.6667, 0.1667, 0.4386], ["N", 0.8333, 0.5, 0.4386], ["N", 0.0, 0.8333, 0.4386], ["N", 1.0, 0.3333, 0.4386], ["Ga", 0.1667, 0.6667, 0.3999], ["Ga", 0.3333, 1.0, 0.3999], ["Ga", 0.1667, 0.1667, 0.3999], ["Ga", 0.3333, 0.5, 0.3999], ["Ga", 0.5, 0.8333, 0.3999], ["Ga", 0.5, 0.3333, 0.3999], ["Ga", 0.6667, 0.6667, 0.3999], ["Ga", 0.8333, 1.0, 0.3999], ["Ga", 0.6667, 0.1667, 0.3999], ["Ga", 0.8333, 0.5, 0.3999], ["Ga", 0.0, 0.8333, 0.3999], ["Ga", 1.0, 0.3333, 0.3999], ["N", 0.0, 0.5, 0.3873], ["N", 0.1667, 0.8333, 0.3873], ["N", 0.0, 0.0, 0.3873], ["N", 0.1667, 0.3333, 0.3873], ["N", 0.3333, 0.6667, 0.3873], ["N", 0.3333, 0.1667, 0.3873], ["N", 0.5, 0.5, 0.3873], ["N", 0.6667, 0.8333, 0.3873], ["N", 0.5, 0.0, 0.3873], ["N", 0.6667, 0.3333, 0.3873], ["N", 0.8333, 0.6667, 0.3873], ["N", 0.8333, 0.1667, 0.3873], ["Ga", 0.0, 0.5, 0.3487], ["Ga", 0.1667, 0.8333, 0.3487], ["Ga", 0.0, 0.0, 0.3487], ["Ga", 0.1667, 0.3333, 0.3487], ["Ga", 0.3333, 0.6667, 0.3487], ["Ga", 0.3333, 0.1667, 0.3487], ["Ga", 0.5, 0.5, 0.3487], ["Ga", 0.6667, 0.8333, 0.3487], ["Ga", 0.5, 0.0, 0.3487], ["Ga", 0.6667, 0.3333, 0.3487], ["Ga", 0.8333, 0.6667, 0.3487], ["Ga", 0.8333, 0.1667, 0.3487], ["N", 0.1667, 0.6667, 0.3361], ["N", 0.3333, 1.0, 0.3361], ["N", 0.1667, 0.1667, 0.3361], ["N", 0.3333, 0.5, 0.3361], ["N", 0.5, 0.8333, 0.3361], ["N", 0.5, 0.3333, 0.3361], ["N", 0.6667, 0.6667, 0.3361], ["N", 0.8333, 1.0, 0.3361], ["N", 0.6667, 0.1667, 0.3361], ["N", 0.8333, 0.5, 0.3361], ["N", 0.0, 0.8333, 0.3361], ["N", 1.0, 0.3333, 0.3361], ["H", 0.3333, 1.0, 0.3159], ["H", 0.1667, 0.1667, 0.3159], ["H", 0.3333, 0.5, 0.3159], ["H", 0.5, 0.8333, 0.3159], ["H", 0.6667, 0.6667, 0.3159], ["H", 0.6667, 0.1667, 0.3159], ["H", 0.8333, 0.5, 0.3159], ["H", 0.0, 0.8333, 0.3159], ["H", 1.0, 0.3333, 0.3159], ["Ga", 0.0001, 0.4984, 0.9957], ["Ga", 0.1656, 0.8298, 0.0003], ["Ga", 0.0012, 0.9986, 0.002], ["Ga", 0.168, 0.3305, 0.9958], ["Ga", 0.3383, 0.6718, 0.9969], ["Ga", 0.3318, 0.1634, 0.0015], ["Ga", 0.4968, 0.4976, 0.9973], ["Ga", 0.6676, 0.8345, 0.0031], ["Ga", 0.5011, 0.9989, 0.0014], ["Ga", 0.6686, 0.3354, 0.0071], ["Ga", 0.8301, 0.6674, 0.998], ["Ga", 0.839, 0.1698, 0.0007], ["N", 0.1661, 0.6639, 0.011], ["N", 0.3343, 0.9972, 0.0131], ["N", 0.1682, 0.1683, 0.013], ["N", 0.3315, 0.4994, 0.0107], ["N", 0.5002, 0.8342, 0.0137], ["N", 0.4987, 0.3315, 0.0126], ["N", 0.6629, 0.6639, 0.0125], ["N", 0.8373, 0.003, 0.0136], ["N", 0.6698, 0.168, 0.0134], ["N", 0.8366, 0.5025, 0.012], ["N", 0.999, 0.8298, 0.0131], ["N", 0.0038, 0.3357, 0.0112], ["Ga", 0.1671, 0.6658, 0.0499], ["Ga", 0.3329, 0.999, 0.0514], ["Ga", 0.1665, 0.1684, 0.0511], ["Ga", 0.3323, 0.4999, 0.0495], ["Ga", 0.4986, 0.832, 0.0516], ["Ga", 0.498, 0.3339, 0.0518], ["Ga", 0.6659, 0.6654, 0.0508], ["Ga", 0.8344, 0.0007, 0.0518], ["Ga", 0.6672, 0.1652, 0.0522], ["Ga", 0.8372, 0.5034, 0.0511], ["Ga", 0.9998, 0.8324, 0.0512], ["Ga", 0.0021, 0.335, 0.05], ["N", 0.0, 0.5, 0.0639], ["N", 0.1667, 0.8333, 0.0639], ["N", 0.0, 0.0, 0.0639], ["N", 0.1667, 0.3333, 0.0639], ["N", 0.3333, 0.6667, 0.0639], ["N", 0.3333, 0.1667, 0.0639], ["N", 0.5, 0.5, 0.0639], ["N", 0.6667, 0.8333, 0.0639], ["N", 0.5, 0.0, 0.0639], ["N", 0.6667, 0.3333, 0.0639], ["N", 0.8333, 0.6667, 0.0639], ["N", 0.8333, 0.1667, 0.0639], ["Ga", 0.0, 0.5, 0.1025], ["Ga", 0.1667, 0.8333, 0.1025], ["Ga", 0.0, 0.0, 0.1025], ["Ga", 0.1667, 0.3333, 0.1025], ["Ga", 0.3333, 0.6667, 0.1025], ["Ga", 0.3333, 0.1667, 0.1025], ["Ga", 0.5, 0.5, 0.1025], ["Ga", 0.6667, 0.8333, 0.1025], ["Ga", 0.5, 0.0, 0.1025], ["Ga", 0.6667, 0.3333, 0.1025], ["Ga", 0.8333, 0.6667, 0.1025], ["Ga", 0.8333, 0.1667, 0.1025], ["N", 0.1667, 0.6667, 0.1151], ["N", 0.3333, 1.0, 0.1151], ["N", 0.1667, 0.1667, 0.1151], ["N", 0.3333, 0.5, 0.1151], ["N", 0.5, 0.8333, 0.1151], ["N", 0.5, 0.3333, 0.1151], ["N", 0.6667, 0.6667, 0.1151], ["N", 0.8333, 1.0, 0.1151], ["N", 0.6667, 0.1667, 0.1151], ["N", 0.8333, 0.5, 0.1151], ["N", 0.0, 0.8333, 0.1151], ["N", 1.0, 0.3333, 0.1151], ["Ga", 0.1667, 0.6667, 0.1538], ["Ga", 0.3333, 1.0, 0.1538], ["Ga", 0.1667, 0.1667, 0.1538], ["Ga", 0.3333, 0.5, 0.1538], ["Ga", 0.5, 0.8333, 0.1538], ["Ga", 0.5, 0.3333, 0.1538], ["Ga", 0.6667, 0.6667, 0.1538], ["Ga", 0.8333, 1.0, 0.1538], ["Ga", 0.6667, 0.1667, 0.1538], ["Ga", 0.8333, 0.5, 0.1538], ["Ga", 0.0, 0.8333, 0.1538], ["Ga", 1.0, 0.3333, 0.1538], ["N", 0.0, 0.5, 0.1664], ["N", 0.1667, 0.8333, 0.1664], ["N", 0.0, 0.0, 0.1664], ["N", 0.1667, 0.3333, 0.1664], ["N", 0.3333, 0.6667, 0.1664], ["N", 0.3333, 0.1667, 0.1664], ["N", 0.5, 0.5, 0.1664], ["N", 0.6667, 0.8333, 0.1664], ["N", 0.5, 0.0, 0.1664], ["N", 0.6667, 0.3333, 0.1664], ["N", 0.8333, 0.6667, 0.1664], ["N", 0.8333, 0.1667, 0.1664], ["Ga", 0.0, 0.5, 0.205], ["Ga", 0.1667, 0.8333, 0.205], ["Ga", 0.0, 0.0, 0.205], ["Ga", 0.1667, 0.3333, 0.205], ["Ga", 0.3333, 0.6667, 0.205], ["Ga", 0.3333, 0.1667, 0.205], ["Ga", 0.5, 0.5, 0.205], ["Ga", 0.6667, 0.8333, 0.205], ["Ga", 0.5, 0.0, 0.205], ["Ga", 0.6667, 0.3333, 0.205], ["Ga", 0.8333, 0.6667, 0.205], ["Ga", 0.8333, 0.1667, 0.205], ["N", 0.1667, 0.6667, 0.2176], ["N", 0.3333, 1.0, 0.2176], ["N", 0.1667, 0.1667, 0.2176], ["N", 0.3333, 0.5, 0.2176], ["N", 0.5, 0.8333, 0.2176], ["N", 0.5, 0.3333, 0.2176], ["N", 0.6667, 0.6667, 0.2176], ["N", 0.8333, 1.0, 0.2176], ["N", 0.6667, 0.1667, 0.2176], ["N", 0.8333, 0.5, 0.2176], ["N", 0.0, 0.8333, 0.2176], ["N", 1.0, 0.3333, 0.2176], ["H", 0.3333, 1.0, 0.2378], ["H", 0.1667, 0.1667, 0.2378], ["H", 0.3333, 0.5, 0.2378], ["H", 0.5, 0.8333, 0.2378], ["H", 0.6667, 0.6667, 0.2378], ["H", 0.6667, 0.1667, 0.2378], ["H", 0.8333, 0.5, 0.2378], ["H", 0.0, 0.8333, 0.2378], ["H", 1.0, 0.3333, 0.2378], ["O", 0.8381, 0.8315, 0.5763], ["Ba", 0.2851, 0.4366, 0.7524], ["O", 0.4969, 0.192, 0.6348], ["Ba", 0.6546, 0.5074, 0.6768], ["O", 0.2444, 0.6262, 0.7252], ["Ba", 0.3723, 0.4457, 0.6151], ["O", 0.3142, 0.8384, 0.7596], ["O", 0.1036, 0.4158, 0.6669], ["O", 0.3888, 0.3537, 0.8732], ["O", 0.3726, 0.5258, 0.8403], ["O", 0.5374, 0.2583, 0.7046], ["O", 0.4716, 0.7164, 0.7532], ["Ba", 0.0959, 0.8999, 0.7367], ["O", 0.2441, 0.878, 0.8064], ["O", 0.4053, 0.8274, 0.6494], ["O", 0.6752, 0.992, 0.9233], ["Ba", 0.5712, 0.1379, 0.7524], ["Ba", 0.5766, 0.8563, 0.6153], ["O", 0.9862, 0.1309, 0.8692], ["O", 0.9154, 0.6992, 0.6553], ["O", 0.5432, 0.0201, 0.9654], ["Si", 0.0137, 0.8346, 0.6742], ["O", 0.9371, 0.9997, 0.7573], ["O", 0.7535, 0.5024, 0.8927], ["O", 0.7699, 0.1773, 0.8678], ["Si", 0.4551, 0.5187, 0.8667], ["O", 0.8237, 0.7715, 0.8919], ["O", 0.4445, 0.6119, 0.8905], ["Ba", 0.1979, 0.6215, 0.8566], ["O", 0.6249, 0.587, 0.8587], ["O", 0.7362, 0.875, 0.8235], ["O", 0.0335, 0.2567, 0.7333], ["O", 0.6448, 0.313, 0.5911], ["Si", 0.4242, 0.2889, 0.7184], ["Ba", 0.8672, 0.7631, 0.805], ["Si", 0.5, 0.1789, 0.6034], ["O", 0.3092, 0.1284, 0.9654], ["O", 0.3582, 0.7027, 0.9617], ["Si", 0.3899, 0.98, 0.8239], ["O", 0.4921, 0.3646, 0.7482], ["Ba", 0.7199, 0.8228, 0.7295], ["Si", 0.1632, 0.9977, 0.9547], ["O", 0.8959, 0.6732, 0.8506], ["O", 0.6813, 0.8726, 0.9673], ["O", 0.336, 0.064, 0.8427], ["O", 0.1186, 0.9778, 0.6573], ["Ba", 0.9396, 0.305, 0.6176], ["O", 0.5162, 0.1806, 0.9076], ["Ba", 0.9707, 0.6687, 0.9297], ["Si", 0.9413, 0.2539, 0.8691], ["Ba", 0.1105, 0.1942, 0.6898], ["O", 0.9294, 0.8797, 0.6955], ["O", 0.49, 0.4712, 0.9621], ["Si", 0.2037, 0.7551, 0.7844], ["Si", 0.7791, 0.632, 0.8737], ["O", 0.7975, 0.0953, 0.59], ["O", 0.1615, 0.0132, 0.9229], ["Ba", 0.388, 0.2976, 0.9256], ["O", 0.0656, 0.2488, 0.7847], ["O", 0.0072, 0.3461, 0.8418], ["O", 0.1657, 0.8558, 0.9632], ["O", 0.1342, 0.2897, 0.5925], ["Ba", 0.6774, 0.8909, 0.8734], ["O", 0.5495, 0.6121, 0.6494], ["O", 0.1787, 0.7555, 0.8941], ["O", 0.4346, 0.8764, 0.839], ["O", 0.5697, 0.5471, 0.5866], ["Ba", 0.3874, 0.012, 0.675], ["O", 0.1137, 0.7911, 0.6916], ["Ba", 0.1915, 0.2577, 0.8329], ["Si", 0.3772, 0.7681, 0.7374], ["O", 0.2762, 0.146, 0.7241], ["Ba", 0.7918, 0.5992, 0.6085], ["Ba", 0.631, 0.6806, 0.9356], ["O", 0.0455, 0.7023, 0.7748], ["Ba", 0.7641, 0.2944, 0.9222], ["O", 0.127, 0.8511, 0.5888], ["Ba", 0.9525, 0.4326, 0.7872], ["Ba", 0.1094, 0.9173, 0.8738], ["Ba", 0.9823, 0.1233, 0.9275], ["Ba", 0.0981, 0.0346, 0.6095], ["O", 0.0, 0.3469, 0.8961], ["O", 0.5194, 0.0847, 0.8046], ["O", 0.2178, 0.6252, 0.7954], ["Ba", 0.2055, 0.5178, 0.9329], ["O", 0.3865, 0.396, 0.703], ["Si", 0.673, 0.0029, 0.9551], ["O", 0.8153, 0.1483, 0.9637], ["O", 0.4724, 0.8915, 0.7169], ["O", 0.8135, 0.666, 0.963], ["Si", 0.9611, 0.159, 0.7597], ["Ba", 0.7641, 0.0997, 0.8161], ["Ba", 0.5723, 0.2666, 0.8622], ["O", 0.4886, 0.0322, 0.592], ["O", 0.3623, 0.1847, 0.5905], ["Ba", 0.0145, 0.522, 0.7009], ["O", 0.6571, 0.5993, 0.7758], ["O", 0.7448, 0.4139, 0.7619], ["Ba", 0.3823, 0.9252, 0.9237], ["O", 0.1545, 0.3082, 0.9598], ["O", 0.9858, 0.4908, 0.9598], ["O", 0.0237, 0.9937, 0.9658], ["O", 0.9769, 0.5128, 0.5926], ["Ba", 0.4978, 0.7138, 0.8048], ["Si", 0.6624, 0.4959, 0.7532], ["Ba", 0.3697, 0.6253, 0.677], ["O", 0.8095, 0.1517, 0.7652], ["O", 0.3467, 0.6633, 0.5934], ["O", 0.7191, 0.5834, 0.7257], ["Ba", 0.1829, 0.7169, 0.6209]]}, "definitions": "The barrier for holes is the channel's valence edge less the insulator's, and that for electrons is the insulator's conduction edge less the channel's. By our own rule, the glass's valence edge passes over one filled level for every 20 anions, which in oxides usually puts it 0.2 to 0.7 eV under the highest, and with nitrogen can put it further. Its conduction edge passes over up to as many empty levels that are spread over fewer than ten atoms.", "run_times": ["r²SCAN and HSE06 on the channel's crystal (4 atoms): 11 s on 16 vCPUs (Intel Xeon).", "melt, quench and vibrations of the glass with PET-MAD, 6 runs (99 atoms): 3,023 to 3,166 s each on 4 vCPUs (AMD EPYC).", "r²SCAN relaxation of the glass in the DFT code, 6 runs (99 atoms): 298 to 809 s each on 16 vCPUs (AMD EPYC, Intel Xeon).", "levels of the glass in the DFT code, once with HSE06 and twice with dielectric-dependent PBE0, 6 runs (99 atoms): 233 to 550 s each on 16 vCPUs (AMD EPYC, Intel Xeon).", "melt and quench of the insulator on the channel with PET-MAD, 10 runs (278 atoms): 773 to 8,882 s each on 16 vCPUs (AMD EPYC, Intel Xeon).", "r²SCAN relaxation of the stack in the DFT code, 10 runs (368 atoms): 432 to 838 s each on 16 vCPUs (AMD EPYC)."]}